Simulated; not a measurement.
{"formula": "Mn2Rh5InB2", "space_group": "P4/mbm", "property": "altermagnetism and spin splitting", "method": {"name": "r²SCAN", "program": "dft", "known_error": "Its classing of a given order agreed with a second analysis for all 137 antiferromagnets in our tests, so it is as sure as the calculated order and structure."}, "notes": ["The remaining notes are on the crystal's structure and ground state.", "r²SCAN can give a metal moments that are too large, or that the real one lacks, and can choose the wrong order."], "structure": {"cell": {"a": 9.502, "c": 2.939}, "sites": [["Mn", "4g", 0.1775, 0.6775, 0], ["Rh", "2c", 0, 0.5, 0.5], ["Rh", "8j", 0.0708, 0.2243, 0.5], ["In", "2a", 0, 0, 0], ["B", "4g", 0.3761, 0.8761, 0]], "relaxed_in": "r²SCAN", "starting_structure": "a calculated one from the Alexandria database"}, "values": {"is_altermagnet": false, "largest_spin_moment_within_a_sphere_μB": 4.2, "best_other_order_less_best_altermagnet_meV_per_magnetic_atom": -32}, "ground_state": {"method": "r²SCAN", "program": "dft", "energy_above_hull_meV_per_atom": 0, "magnetic_order": "antiferromagnetic"}, "notes_on_the_results": {"notes": ["In the calculated order, spins are opposed in all of the Mn–Mn pairs at 2.94 Å. The real crystal's pattern can be another.", "It isn't an altermagnet, since a translation takes one spin's atoms to the other's, which makes the two spins' bands the same at every k-point. Of the orders that were searched, the best altermagnet lies 32 meV per Mn higher. That compares the best order of each sort on the structure and k-points of the search's rougher runs, and so leaves out what each gains by relaxing."]}}